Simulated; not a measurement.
{"formula": "Mg4PdGa", "space_group": "C2/c", "property": "relaxed structure and formation energy", "method": {"name": "r²SCAN", "program": "dft", "known_error": "On alloys and other crystals with few anions or none in our tests, it missed measured formation enthalpies by 0.05 eV per atom and volumes by 1.5% on average. Its competing phases and elements may have used any of our builds. Put on one zero, their energies agreed within 0.13 meV per atom in nine of ten, but about one magnetic run in fifty ended in another state."}, "notes": ["A learned potential took the relaxation's first steps, and DFT finished it. No distortion of lower symmetry was looked for, except any that an order of spins or orbitals brings, so the crystal may be unstable against one.", "The hull is built from a list of measured and predicted phases of these elements, in the same method. Most of those were relaxed by a learned potential and then loosely by DFT, which in a few left the potential's cell as it was.", "In our tests the cohesive energies of 22 transition metals missed by 0.4 eV per atom on average, and a compound carries its elements' errors in proportion.", "The states at the Fermi level are averaged over about 0.1 eV.", "A label such as Mg1 counts that element's sites, in the structure's order.", "The formation energy is relative to hcp Mg, fcc Pd (ferromagnetic in r²SCAN, unlike the real metal; the moments lower that metal by about 10 meV per Pd atom) and α-Ga."], "values": {"formation_energy_eV_per_atom": -0.299, "energy_above_hull_meV_per_atom": 63, "cohesive_energy_eV_per_atom": 2.6, "band_gap_eV": 0.0, "states_at_fermi_level_per_eV_per_atom": 0.35, "unenhanced_sommerfeld_coefficient_mJ_per_K2_per_mol_of_atoms": 0.83, "density_g_per_cm3": 3.73, "volume_Å3_per_atom": 20.26, "magnetic_order": "none", "dimensions_of_bonding": 3, "is_polar": false, "nearest_neighbours_Å": {"Mg–Pd": 2.65, "Mg–Ga": 2.83}, "neighbours": {"Mg1": "2 Pd at 2.65 and 2.73 Å, 2 Ga at 2.83 and 2.90 Å and 8 Mg at 3.15 to 3.30 Å", "Mg2": "2 Pd at 2.68 and 2.73 Å, 2 Ga at 2.87 and 2.88 Å and 8 Mg at 3.11 to 3.30 Å", "Pd": "8 Mg (2 at 2.65, 2 at 2.68 and 4 at 2.73 Å) and 2 Pd at 2.74 Å", "Ga": "8 Mg at 2.83 to 2.90 Å"}, "lowest_mixture_of_other_formulas": [{"formula": "Mg7Pd2Ga2", "space_group": "C2/m", "share_of_atoms": 0.748, "formation_energy_eV_per_atom": -0.382, "structure_is_from": "Alexandria"}, {"formula": "Mg26Pd7", "space_group": "Fm-3", "share_of_atoms": 0.145, "formation_energy_eV_per_atom": -0.366, "structure_is_by_analogy": true}, {"formula": "Mg5Ga2", "space_group": "Ibam", "share_of_atoms": 0.107, "formation_energy_eV_per_atom": -0.142, "structure_is_from": "the Materials Project"}], "energy_above_that_mixture_meV_per_atom": 55}, "structure": {"cell": {"a": 8.15, "b": 12.104, "c": 5.476, "beta": 115.85}, "sites": [["Mg", "8f", 0.1165, 0.1779, 0.073], ["Mg", "8f", 0.2047, 0.4287, 0.3099], ["Pd", "4e", 0, 0.0049, 0.25], ["Ga", "4e", 0, 0.6291, 0.25]], "relaxed_in": "r²SCAN", "before_relaxation": {"source": "a calculated one from the Alexandria database", "space_group": "C2/c", "cell": {"a": 8.174, "b": 12.216, "c": 5.476, "beta": 114.97}, "sites": [["Mg", "8f", 0.1156, 0.1783, 0.0712], ["Mg", "8f", 0.2063, 0.4253, 0.3186], ["Pd", "4e", 0, 0.0039, 0.25], ["Ga", "4e", 0, 0.628, 0.25]]}}, "notes_on_the_results": {"notes": ["The crystal lies 63 meV per atom above another structure of this formula, one from Alexandria in space group I422. That structure has a formation energy of −0.362 eV per atom and 19.2 Å³ per atom, and is listed with 6 atoms in its primitive cell. On its own mesh of k-points, that structure's gap is zero in r²SCAN.", "No moments survive from a start with parallel spins."]}, "run_times": {"relaxation_and_ground_state": ["The learned potential PET-MAD, first guess at the structure, which DFT may not use (12 atoms): 11 s on 4 vCPUs (AMD EPYC).", "r²SCAN single point, 2 runs (12 atoms): 26 s (45 k-points, spin-polarised) and 26 s (175 k-points, light settings) on 4 vCPUs (Intel Xeon).", "r²SCAN single point, 2 runs (12 atoms): 8 s (360 k-points) and 21 s (175 k-points, spin-polarised, light settings) on 16 vCPUs.", "r²SCAN relaxation, 2 runs (12 atoms): 18 s (360 k-points, 5 steps) and 34 s (175 k-points, 7 steps) on 16 vCPUs.", "r²SCAN single point with band energies (12 atoms, 192 k-points, bands at 277 k-points): 23 s on 16 vCPUs (Intel Xeon).", "Together these used 32 vCPU-minutes."]}}